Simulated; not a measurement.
{"formula": "Sc2MgZrC", "space_group": "P4/mmm", "property": "orbital make-up of the electronic states", "method": {"name": "r²SCAN, with Löwdin's projections of the states", "program": "our DFT code", "known_error": "In our tests on 61 crystals, our DFT code and VASP agreed within 0.05 eV on a centre and 1 point on a share nine times in ten, but another choice of orbitals often changes a share by 10 to 60% of itself, and typically moves a centre by 0.1 eV, or by 0.3 for an early metal's d and 0.7 for a metal's p."}, "notes": ["Our DFT code projects the states on free atoms' orbitals, made orthogonal by Löwdin's method, and our own script averages over energy, so counts and shares are approximate.", "A shell's centre is the mean energy of the middle 80% of its filled states, over all its element's atoms, and its marks are the means around their 10% and 90% points. Its count includes its share of the bonds, so a formally empty shell has one too.", "Energies are from the Fermi level, and states are counted down to −17 eV. A shell may have gaps between its marks, so its centre is a mean and needn't be a level. Weight in a distant band can pull a mark far out, and the centre too.", "Densities of states are of both spins, and are converged to about 5%, except beside narrow peaks and in dips. Those at the Fermi level are averaged over about 0.1 eV, so beside a steep edge they take in its tail.", "The rest of the states lies in shells that aren't named, such as most elements' outer s, or in no orbital, as between the atoms. Most metals' empty p shells aren't projected on, so their neighbours' counts and shares take in part of that weight.", "The d shell of Sc is wide enough to take in part of the neighbours' states, so its weight in the filled states and at the Fermi level can be too high."], "structure": {"cell": {"a": 4.583, "c": 4.633}, "sites": [["Sc", "2e", 0, 0.5, 0.5], ["Mg", "1a", 0, 0, 0], ["Zr", "1c", 0.5, 0.5, 0], ["C", "1d", 0.5, 0.5, 0.5]], "relaxed_in": "r²SCAN", "starting_structure": "a calculated one from the Alexandria database"}, "values": {"filled_shells": {"Sc 3d": {"electrons_per_atom": 1.8, "centre_eV": -1.34, "lower_mark_eV": -4.7, "upper_mark_eV": -0.2}, "Zr 4d": {"electrons_per_atom": 3.2, "centre_eV": -1.4, "lower_mark_eV": -4.6, "upper_mark_eV": -0.2}, "C 2p": {"electrons_per_atom": 3.5, "centre_eV": -2.57, "lower_mark_eV": -3.9, "upper_mark_eV": -1.3}}, "states_at_the_fermi_level_per_eV_per_atom": 0.63, "mean_states_per_eV_per_atom_in_ranges_from_the_fermi_level": {"−1.5 to 0 eV": 0.81, "−0.3 to 0 eV": 1.39, "0 to 0.3 eV": 0.44, "0 to 1.5 eV": 0.53}, "shares_at_the_fermi_level_percent": {"Sc 3d": 49, "Zr 4d": 31, "C 2p": 2, "the rest": 18}, "states_at_the_fermi_level_per_eV_per_atom_of_its_element": {"Sc 3d": 0.77, "Zr 4d": 0.98, "C 2p": 0.061}}, "ground_state": {"method": "r²SCAN", "program": "our DFT code", "energy_above_hull_meV_per_atom": 43, "magnetic_order": "none"}, "notes_on_the_results": {"notes": ["Within 1.5 eV of the Fermi level the density of states, per eV and atom and averaged over about 0.1 eV, is highest (1.76) at −0.25 eV. It stays above half of that from −0.53 to −0.08 eV. Within 1.5 eV of the Fermi level it is lowest (0.40) at +0.25 eV."]}, "run_times": {"this_property": ["Our DFT code, r²SCAN single point with density of states (5 atoms, 8×8×8 k-mesh, 14×14×14 k-mesh for the density of states): 26 s on 4 vCPUs (AMD EPYC)."]}}